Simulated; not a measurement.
{"material": "amorphous SiO₂/largely crystalline HfO₂ with an oxide layer of 75% Nb and 25% Y", "family": "dipole layers between amorphous silica and largely crystalline hafnia", "design": {"dopant": "Y", "codopant": "Nb", "share": 75}, "added_cations_1e14_per_cm2": {"Nb": 5.44, "Y": 1.81}, "method": "Learned potentials made this structure. NEP89 quenched the two films, and PET-MAD relaxed them, and then, with every mass set to 25 u, melted the middle of the stack at 5000 K, held it at 3200 K for 4.5 ps, cooled it to 1400 K in 9 ps and then to 100 K, and relaxed it. r²SCAN at 500 eV (PAW, Γ point, dipole correction) then relaxed it for up to 12 steps, towards 0.12 eV/Å. Atoms tagged 0 stayed where the potentials put them, and those tagged 2 moved as one body. The undoped stacks' and crystalline oxides' values were calculated beforehand in the DFT code, with the same PAW files. A threshold shift is the vacuum step of a blank, which is the same stack with a layer of HfO₂, less this stack's.", "check_against_measurements": "This method missed its check: for six elements, differences between mean shifts were 0.32 V off, where 0.25 was allowed and predicting no change gives 0.44. That supports a large change's direction, and not its size. The other quantities are unchecked. No measured shift was compared for Nb. Measured with Y alone, in other stacks: −0.14 V for 0.1 nm of its oxide, and −0.22 V for 0.7 nm (Zheng et al., IEEE Transactions on Electron Devices, 2022).", "limits": "There is no silicon channel, gate metal or fixed charge, and the layer was put at the interface by hand. The potentials have no explicit long-range electrostatics. PET-MAD's energies favour large dipoles more than r²SCAN's do, so it probably exaggerates differences between layers. The slab's free faces can set its gap. The melt's height is fixed by an assumed volume for each oxide, which the added thickness mostly repeats.", "note": "This is one small glass. Its step scatters from glass to glass by 0.6 to 1.2 V, depending on the layer, so only the mean of many is a prediction. A state's shares are as the DFT code divides it among the atoms, and another division would give other shares.", "zero_of_the_shifts": "The blank only adds HfO₂ to HfO₂, which should shift nothing, yet its vacuum step lies 0.26 ± 0.05 V from that of the stack with no layer, for an unknown cause. So the zero of these shifts is unsure by about that much, and those from the blank were mostly more negative than the measured ones. This layer's mean shift is negative from the blank and positive from the stack with no layer, so the calculation doesn't show which way it moves a threshold.", "threshold_shift_of_all_cells_V": {"mean": -0.268, "standard_error": 0.062, "cells": 126, "mean_from_the_stack_with_no_layer": 0.007}, "r2SCAN": {"vacuum_step_hafnia_less_silica_eV": -1.546, "slab_gap_eV": 3.678, "highest_filled_state_shares": {"O": 0.96, "Si": 0.0, "Hf": 0.03, "Nb": 0.01, "Y": 0.0}, "lowest_empty_state_shares": {"O": 0.32, "Si": 0.01, "Hf": 0.07, "Nb": 0.6, "Y": 0.01}, "threshold_shift_V": 0.181, "largest_force_left_eV_per_angstrom": 0.091, "dopants": {"Nb": {"effective_coordination_number": 4.77, "oxygen_bond_angstrom": 1.924, "share_of_its_oxygens_on_Si": 0.19, "share_of_its_oxygens_on_Hf": 0.54}, "Y": {"effective_coordination_number": 5.14, "oxygen_bond_angstrom": 2.253, "share_of_its_oxygens_on_Si": 0.18, "share_of_its_oxygens_on_Hf": 0.64}}, "Si_O_Si_bridges": 44, "oxygens_on_one_Si": 8, "O_O_bonds": 0}, "structure_from_the_learned_potentials": {"cell_angstrom": [10.5, 10.5, 30.0], "elements": "O O O O O Si Si O Si Si Si Si O O O O O O Si O O O Si O Si Si O Si Si O O O O O O Si O O O O Si O O O O Si Si Si O O O Si Si Si O O O O O O O Si O O O Si O O Si Si O O Hf O O O Hf Hf O O O O Hf O O Hf O O Hf O Hf O O O Hf O O O O O Hf Hf O O O O O O O Hf O O O O O O O Hf Hf Hf Hf O O O O O Hf O O Hf Hf O O Hf Hf O O Hf Hf O Hf Hf O O O O Nb O O O Y Nb O O O O O Nb Nb O O Nb O Nb O Y O O O O", "tags": "00011101110100101100001110110011101000110001010010101100001001111000111112211211212111211122221112222112222221121112112221112222221211211211122111111111111111111111111111", "positions_angstrom": [[0.65, 7.372, 8.775], [7.923, 1.244, 9.004], [8.606, 9.774, 5.99], [3.369, 3.386, 10.686], [3.077, 9.697, 10.408], [7.955, 6.621, 10.127], [7.054, 9.508, 6.433], [9.184, 4.646, 14.621], [8.365, 2.783, 9.335], [7.576, 4.587, 14.728], [3.577, 5.791, 7.366], [3.639, 8.638, 16.035], [9.646, 9.429, 8.298], [1.666, 3.479, 5.438], [8.871, 7.96, 10.294], [0.365, 2.667, 7.537], [1.225, 4.854, 10.792], [5.098, 6.811, 13.259], [6.63, 6.561, 7.169], [2.725, 1.775, 7.06], [2.504, 6.864, 6.766], [7.392, 6.573, 8.613], [3.185, 2.123, 11.76], [1.808, 1.287, 11.432], [7.968, 3.152, 12.224], [6.426, 0.661, 8.741], [5.596, 0.265, 10.022], [10.166, 4.319, 10.817], [10.016, 9.482, 6.73], [9.395, 3.806, 5.666], [9.901, 3.062, 9.803], [9.081, 5.478, 10.408], [1.68, 6.411, 19.071], [0.58, 0.2, 6.547], [7.707, 1.674, 12.858], [1.262, 1.297, 7.55], [8.175, 3.65, 7.979], [7.003, 2.709, 5.739], [7.457, 3.188, 10.66], [5.046, 8.617, 11.472], [0.353, 3.848, 6.39], [1.536, 0.612, 8.978], [5.041, 6.431, 7.457], [2.711, 8.778, 14.769], [3.737, 4.37, 6.62], [5.348, 6.408, 14.786], [5.783, 1.675, 6.049], [3.136, 2.977, 6.055], [0.05, 7.038, 14.277], [4.432, 2.27, 5.322], [10.176, 2.789, 17.035], [7.929, 3.869, 6.392], [5.136, 6.987, 11.664], [1.682, 0.006, 10.428], [6.676, 9.743, 8.006], [6.801, 7.912, 6.264], [5.627, 1.62, 7.683], [6.175, 0.134, 5.607], [3.235, 2.845, 13.196], [0.434, 5.36, 7.007], [0.163, 8.031, 6.313], [10.183, 8.507, 9.516], [0.495, 9.407, 10.631], [7.105, 4.115, 13.228], [6.905, 6.031, 15.006], [0.928, 6.899, 7.22], [2.892, 5.455, 8.797], [7.207, 5.324, 6.282], [4.529, 10.077, 11.004], [2.852, 4.941, 10.365], [3.894, 6.031, 11.087], [4.53, 5.022, 15.071], [10.463, 2.552, 19.226], [1.509, 0.15, 22.665], [10.253, 8.255, 24.676], [8.448, 6.323, 19.138], [8.475, 7.962, 20.55], [3.256, 1.566, 23.149], [7.239, 3.569, 15.942], [2.822, 8.233, 17.4], [6.758, 0.196, 24.62], [0.087, 1.415, 20.955], [10.254, 6.815, 23.152], [3.229, 6.707, 21.014], [1.42, 1.092, 18.764], [8.347, 4.828, 20.489], [5.005, 7.929, 22.862], [4.875, 8.199, 19.299], [1.812, 0.293, 20.58], [8.463, 3.34, 19.062], [5.006, 9.402, 24.25], [8.517, 5.401, 22.666], [3.256, 0.197, 24.622], [8.502, 7.927, 22.864], [4.65, 1.514, 16.835], [3.381, 1.503, 21.02], [9.385, 8.687, 18.924], [6.752, 8.255, 24.678], [5.005, 2.68, 22.858], [6.757, 5.445, 24.621], [5.006, 4.152, 24.249], [1.641, 5.116, 20.562], [7.019, 9.308, 20.04], [10.258, 5.446, 24.626], [3.256, 5.447, 24.623], [3.256, 8.257, 24.676], [8.517, 0.149, 22.666], [1.508, 5.399, 22.666], [10.258, 0.195, 24.623], [0.194, 10.093, 17.976], [10.29, 4.168, 20.631], [8.506, 2.678, 22.863], [3.297, 9.346, 20.761], [9.247, 0.865, 18.381], [0.97, 3.31, 14.653], [1.505, 7.928, 22.865], [5.254, 1.697, 14.923], [3.077, 4.404, 17.764], [3.254, 6.817, 23.151], [6.753, 6.816, 23.152], [1.506, 9.402, 24.251], [1.313, 9.13, 19.43], [0.198, 0.599, 13.778], [2.019, 5.162, 16.235], [5.01, 0.153, 22.665], [10.258, 3.005, 24.673], [8.506, 9.401, 24.251], [6.754, 3.006, 24.675], [1.509, 2.678, 22.862], [1.508, 4.151, 24.25], [8.202, 2.376, 17.269], [3.258, 3.006, 24.675], [6.89, 6.687, 21.051], [5.014, 5.836, 20.363], [6.755, 1.568, 23.15], [10.079, 6.837, 21.114], [0.997, 0.355, 16.209], [8.509, 4.151, 24.25], [5.245, 10.078, 20.617], [6.322, 1.413, 21.022], [4.954, 2.627, 20.181], [10.257, 1.564, 23.149], [5.007, 5.402, 22.664], [3.621, 4.238, 20.557], [10.284, 8.61, 16.586], [6.617, 6.57, 11.07], [2.946, 4.053, 14.598], [9.542, 3.678, 12.201], [3.17, 2.868, 16.271], [10.015, 5.843, 16.772], [0.665, 9.122, 14.609], [9.155, 7.31, 17.509], [1.648, 3.744, 18.975], [4.715, 3.08, 18.216], [6.321, 4.225, 20.402], [1.982, 5.354, 13.749], [8.749, 1.384, 15.437], [6.968, 1.026, 14.548], [2.893, 7.922, 19.285], [4.877, 7.574, 15.824], [4.916, 0.615, 18.941], [0.146, 1.729, 15.218], [6.69, 0.966, 16.943], [0.35, 5.434, 15.035], [4.271, 5.851, 18.514], [6.242, 9.315, 17.75], [7.556, 7.828, 16.89], [4.405, 9.997, 16.54], [4.28, 0.908, 11.942], [6.846, 9.81, 14.463]]}, "structure_after_r2SCAN": {"cell_angstrom": [10.5, 10.5, 30.0], "elements": "O O O O O Si Si O Si Si Si Si O O O O O O Si O O O Si O Si Si O Si Si O O O O O O Si O O O O Si O O O O Si Si Si O O O Si Si Si O O O O O O O Si O O O Si O O Si Si O O Hf O O O Hf Hf O O O O Hf O O Hf O O Hf O Hf O O O Hf O O O O O Hf Hf O O O O O O O Hf O O O O O O O Hf Hf Hf Hf O O O O O Hf O O Hf Hf O O Hf Hf O O Hf Hf O Hf Hf O O O O Nb O O O Y Nb O O O O O Nb Nb O O Nb O Nb O Y O O O O", "tags": "00011101110100101100001110110011101000110001010010101100001001111000111112211211212111211122221112222112222221121112112221112222221211211211122111111111111111111111111111", "positions_angstrom": [[0.65, 7.372, 8.775], [7.923, 1.244, 9.004], [8.606, 9.774, 5.99], [3.377, 3.416, 10.715], [3.081, 9.731, 10.434], [7.958, 6.632, 10.126], [7.054, 9.508, 6.433], [9.34, 5.085, 14.476], [8.373, 2.785, 9.337], [7.746, 4.892, 14.643], [3.577, 5.791, 7.366], [3.836, 8.916, 16.084], [9.646, 9.429, 8.298], [1.666, 3.479, 5.438], [8.885, 7.962, 10.295], [0.365, 2.667, 7.537], [1.236, 4.884, 10.787], [5.06, 6.853, 13.238], [6.63, 6.561, 7.169], [2.725, 1.775, 7.06], [2.504, 6.864, 6.766], [7.392, 6.573, 8.613], [3.184, 2.164, 11.801], [1.815, 1.316, 11.442], [8.016, 3.23, 12.233], [6.426, 0.661, 8.741], [5.585, 0.308, 10.026], [10.186, 4.338, 10.803], [10.016, 9.482, 6.73], [9.395, 3.806, 5.666], [9.911, 3.077, 9.794], [9.076, 5.481, 10.412], [1.858, 6.675, 19.083], [0.58, 0.2, 6.547], [7.726, 1.794, 12.938], [1.262, 1.297, 7.55], [8.175, 3.65, 7.979], [7.003, 2.709, 5.739], [7.484, 3.202, 10.675], [5.069, 8.657, 11.461], [0.353, 3.848, 6.39], [1.536, 0.612, 8.978], [5.041, 6.431, 7.457], [2.923, 9.234, 14.835], [3.737, 4.37, 6.62], [5.399, 6.559, 14.774], [5.783, 1.675, 6.049], [3.136, 2.977, 6.055], [0.384, 7.361, 14.303], [4.432, 2.27, 5.322], [10.302, 3.115, 17.094], [7.929, 3.869, 6.392], [5.14, 7.026, 11.647], [1.684, 0.033, 10.438], [6.676, 9.743, 8.006], [6.801, 7.912, 6.264], [5.627, 1.62, 7.683], [6.175, 0.134, 5.607], [3.23, 2.906, 13.236], [0.434, 5.36, 7.007], [0.163, 8.031, 6.313], [10.194, 8.515, 9.517], [0.506, 9.422, 10.626], [7.233, 4.287, 13.206], [6.991, 6.298, 14.898], [0.928, 6.899, 7.22], [2.892, 5.455, 8.797], [7.207, 5.324, 6.282], [4.534, 10.12, 11.021], [2.865, 4.967, 10.369], [3.907, 6.072, 11.06], [4.664, 5.144, 15.158], [10.592, 2.87, 19.276], [1.631, 0.464, 22.714], [10.375, 8.569, 24.724], [8.599, 6.625, 19.179], [8.6, 8.269, 20.588], [3.378, 1.881, 23.197], [7.481, 3.911, 15.907], [2.952, 8.524, 17.422], [6.879, 0.511, 24.668], [0.201, 1.722, 21.005], [10.376, 7.129, 23.2], [3.35, 7.021, 21.054], [1.51, 1.38, 18.82], [8.468, 5.14, 20.535], [5.126, 8.244, 22.91], [4.986, 8.55, 19.336], [1.92, 0.586, 20.628], [8.586, 3.67, 19.109], [5.127, 9.717, 24.299], [8.638, 5.715, 22.714], [3.377, 0.511, 24.67], [8.624, 8.241, 22.912], [4.709, 1.779, 16.928], [3.494, 1.795, 21.066], [9.423, 9.012, 18.923], [6.873, 8.57, 24.726], [5.127, 2.995, 22.907], [6.879, 5.76, 24.669], [5.127, 4.467, 24.297], [1.777, 5.422, 20.605], [7.124, 9.623, 20.154], [10.38, 5.76, 24.674], [3.377, 5.762, 24.672], [3.378, 8.571, 24.724], [8.638, 0.464, 22.714], [1.63, 5.714, 22.715], [10.379, 0.509, 24.672], [0.273, 10.384, 18.024], [10.413, 4.497, 20.669], [8.628, 2.992, 22.912], [3.397, 9.642, 20.814], [9.342, 1.18, 18.405], [1.066, 3.611, 14.726], [1.627, 8.242, 22.913], [5.323, 1.986, 15.028], [3.199, 4.729, 17.797], [3.376, 7.132, 23.199], [6.875, 7.131, 23.2], [1.628, 9.717, 24.299], [1.417, 9.414, 19.465], [0.32, 0.912, 13.847], [2.158, 5.444, 16.247], [5.132, 0.468, 22.714], [10.379, 3.32, 24.721], [8.628, 9.716, 24.299], [6.876, 3.321, 24.723], [1.63, 2.992, 22.91], [1.63, 4.466, 24.299], [8.327, 2.745, 17.314], [3.38, 3.32, 24.723], [7.026, 6.987, 21.089], [5.142, 6.135, 20.413], [6.876, 1.882, 23.198], [10.217, 7.185, 21.157], [1.113, 0.654, 16.287], [8.631, 4.466, 24.298], [5.331, 10.386, 20.681], [6.432, 1.727, 21.074], [5.069, 2.934, 20.227], [10.379, 1.879, 23.197], [5.128, 5.717, 22.713], [3.749, 4.544, 20.625], [10.336, 8.926, 16.602], [6.624, 6.596, 11.072], [3.077, 4.189, 14.619], [9.605, 3.685, 12.196], [3.203, 3.091, 16.351], [10.115, 6.154, 16.732], [0.867, 9.454, 14.666], [9.237, 7.588, 17.507], [1.792, 4.032, 19.03], [4.811, 3.385, 18.254], [6.441, 4.526, 20.441], [2.194, 5.524, 13.746], [8.865, 1.666, 15.517], [7.049, 1.295, 14.693], [3.029, 8.238, 19.314], [4.914, 7.735, 15.773], [5.031, 0.934, 19.008], [0.253, 2.018, 15.295], [6.791, 1.363, 17.023], [0.541, 5.731, 15.03], [4.434, 6.14, 18.571], [6.517, 9.72, 17.872], [7.605, 8.068, 16.95], [4.66, 10.214, 16.656], [4.279, 0.944, 11.971], [6.935, 10.08, 14.736]]}, "run_times": ["melt and quench of 2 cells with the learned potential PET-MAD, 64 runs (170 atoms): 3,307 to 7,091 s each on 4 vCPUs (AMD EPYC, Intel Xeon).", "r²SCAN relaxation, 127 runs (170 atoms): 112 to 1,051 s each on 16 vCPUs (AMD EPYC, Intel Xeon).", "HSE06 single point, 4 runs (170 atoms): 429 to 949 s each on 16 vCPUs (AMD EPYC, Intel Xeon)."]}